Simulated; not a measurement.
{"material": "amorphous Nb₀.₇Ti₀.₃O₁.₄₃N₀.₆₁ on Si", "family": "amorphous insulators on silicon, germanium and other cubic channels", "design": {"channel": "Si", "host": "Nb", "guest": "Ti", "share": 0.3, "nitrogen": 0.3}, "what": "one periodic stack of amorphous Nb₀.₇Ti₀.₃O₁.₄₃N₀.₆₁ and Si(001), with two interfaces", "formula": "Nb28Ti12N28O68Si88", "method": "A stack is periodic, with two abrupt interfaces on Si(001), and has no native oxide, interlayer, hydrogen or fixed charge. The insulator has just enough extra anions to take the electrons of the faces' cut bonds. The insulator was melted and quenched between the faces by the learned potential PET-MAD, with every mass set to 25 u, under restraints that keep the channel whole, its back bonds free of anions, the anions apart and the film unpolarised. Then r²SCAN relaxed it for up to about eight steps at one k-point, with the channel's inner planes held, and lined up the two sides by the potentials at their atoms. The insulator's edges are medians over 6 cells of the glass alone, which PET-MAD quenched and r²SCAN relaxed. They are from PBE0 with 1/ε∞ of exact exchange, in one snapshot of PET-MAD's zero-point and 300 K vibrations. The channel's edges are HSE06's at r²SCAN's lattice, with the valence edge raised as spin–orbit coupling raises r²SCAN's. The code is our DFT code, but for the channel's lattice and spin–orbit shift and the glass's ε∞, which are VASP's.", "check_against_measurements": {"summary": "This method failed its check, against internal photoemission from one group on 12 channels and photoemission from seven groups on silicon. Between channels, a change in the insulator's conduction edge over the channel's valence edge was 0.68 eV off (root mean square), where 0.5 was allowed and predicting no change gives 0.70. A change of insulator was 0.69 eV off for electrons, against 0.64, and 0.87 for holes, against 0.92. Without silica, both were about twice as far off as predicting no change. Against internal photoemission, the conduction edges of insulators other than silica lay 0.5 eV too low on silicon, on average, and 0.5 eV too high on germanium. Barriers for holes were 0.7 eV too high on average, and Al₂O₃'s and HfO₂'s on silicon 0.9 to 2.3 eV too high. Nine of the alloy channels weren't compared, SiGe among them. The channel's gap, which the barrier for electrons subtracts, is unchecked, as are the density, the permittivity and the bonds.", "properties": {}}, "caveats": ["The potential feels no long-range field, and it sets where the ions near the interface end up, and so the interface's dipole. Melting eight pairs again in r²SCAN moved their mean barriers by up to 0.7 eV, and the standard errors leave that out.", "A stack has a gap if r²SCAN gives it over 0.3 eV at its one k-point. The others are averaged in, and the mean is unsound if they are the majority.", "By our own rule, a cell is partly crystallised if its cations' strongest Bragg peak is over half a perfect crystal's. Glassy ones have 0.15 to 0.4 of it, and some lie between.", "The hybrid's gaps of these glasses can miss those of real films by about 2 eV either way. Silica's is 9.9 eV against a measured 8.9 (Afanas'ev and Stesmans, 2000)."], "this_stack": {"electron_barrier_ev": null, "hole_barrier_ev": null, "r2scan_gap_at_one_k_point_ev": 0.139}, "mean_of_all_stacks": {"electron_barrier_ev": null, "hole_barrier_ev": null, "percent_with_a_gap": 20.0}, "partly_crystallised": false, "strongest_bragg_peak_of_the_cations": 0.177, "mean_atom_of_the_channel_faces": {"bonds_to_insulator_anions": 2.062, "bonds_to_insulator_cations": 0.25, "bonds_along_the_face": 0.0, "share_with_under_four_bonds": 0.0}, "largest_force_left_ev_angstrom": 0.053, "quench_ps": 14.1, "structure_from_learned_potential": {"lattice_angstrom": [[10.88, 0.0, 0.0], [0.0, 10.88, 0.0], [0.0, 0.0, 31.381]], "sites_fractional": [["Si", 0.9759, 0.9642, 0.4427], ["Si", 0.27, 0.2712, 0.4305], ["Si", 0.0134, 0.5334, 0.4352], ["Si", 0.2303, 0.7275, 0.4324], ["Si", 0.5078, 0.0225, 0.4335], ["Si", 0.7263, 0.2213, 0.435], ["Si", 0.4789, 0.474, 0.4363], ["Si", 0.7582, 0.7776, 0.423], ["Si", 0.1185, 0.3808, 0.3926], ["Si", 0.3728, 0.1282, 0.3881], ["Si", 0.1192, 0.8739, 0.3926], ["Si", 0.3755, 0.6198, 0.3914], ["Si", 0.6257, 0.3711, 0.3925], ["Si", 0.8791, 0.1169, 0.3952], ["Si", 0.6137, 0.887, 0.3859], ["Si", 0.8747, 0.6291, 0.3876], ["Si", 0.9976, 0.2482, 0.3496], ["Si", 0.246, 0.9978, 0.3481], ["Si", 0.0019, 0.7521, 0.3458], ["Si", 0.2481, 0.4983, 0.3472], ["Si", 0.5016, 0.2513, 0.3463], ["Si", 0.753, 0.0046, 0.3466], ["Si", 0.4962, 0.7479, 0.3469], ["Si", 0.7485, 0.4976, 0.3477], ["Si", 0.125, 0.125, 0.3034], ["Si", 0.375, 0.375, 0.3034], ["Si", 0.125, 0.625, 0.3034], ["Si", 0.375, 0.875, 0.3034], ["Si", 0.625, 0.125, 0.3034], ["Si", 0.875, 0.375, 0.3034], ["Si", 0.625, 0.625, 0.3034], ["Si", 0.875, 0.875, 0.3034], ["Si", 0.0, 0.0, 0.26], ["Si", 0.25, 0.25, 0.26], ["Si", 0.0, 0.5, 0.26], ["Si", 0.25, 0.75, 0.26], ["Si", 0.5, 0.0, 0.26], ["Si", 0.75, 0.25, 0.26], ["Si", 0.5, 0.5, 0.26], ["Si", 0.75, 0.75, 0.26], ["Si", 0.125, 0.375, 0.2167], ["Si", 0.375, 0.125, 0.2167], ["Si", 0.125, 0.875, 0.2167], ["Si", 0.375, 0.625, 0.2167], ["Si", 0.625, 0.375, 0.2167], ["Si", 0.875, 0.125, 0.2167], ["Si", 0.625, 0.875, 0.2167], ["Si", 0.875, 0.625, 0.2167], ["Si", 0.0, 0.25, 0.1733], ["Si", 0.25, 0.0, 0.1733], ["Si", 0.0, 0.75, 0.1733], ["Si", 0.25, 0.5, 0.1733], ["Si", 0.5, 0.25, 0.1733], ["Si", 0.75, 0.0, 0.1733], ["Si", 0.5, 0.75, 0.1733], ["Si", 0.75, 0.5, 0.1733], ["Si", 0.125, 0.125, 0.13], ["Si", 0.375, 0.375, 0.13], ["Si", 0.125, 0.625, 0.13], ["Si", 0.375, 0.875, 0.13], ["Si", 0.625, 0.125, 0.13], ["Si", 0.875, 0.375, 0.13], ["Si", 0.625, 0.625, 0.13], ["Si", 0.875, 0.875, 0.13], ["Si", 0.9984, 0.0005, 0.0865], ["Si", 0.2534, 0.2473, 0.085], ["Si", 0.9983, 0.5007, 0.0865], ["Si", 0.2534, 0.7462, 0.0886], ["Si", 0.5021, 0.9985, 0.0846], ["Si", 0.7529, 0.2475, 0.0874], ["Si", 0.5036, 0.4973, 0.0855], ["Si", 0.7494, 0.7487, 0.0837], ["Si", 0.1224, 0.3725, 0.0442], ["Si", 0.3818, 0.1267, 0.0392], ["Si", 0.1272, 0.8705, 0.0473], ["Si", 0.3775, 0.6249, 0.0441], ["Si", 0.6312, 0.3704, 0.0428], ["Si", 0.8673, 0.1172, 0.0433], ["Si", 0.6245, 0.8727, 0.0385], ["Si", 0.8748, 0.6208, 0.04], ["Si", 0.9774, 0.2623, 0.0022], ["Si", 0.2648, 0.9748, 0.0036], ["Si", 0.0302, 0.7284, 0.0021], ["Si", 0.237, 0.514, 0.0031], ["Si", 0.5379, 0.2285, 0.9956], ["Si", 0.7299, 0.0075, 0.9874], ["Si", 0.4676, 0.766, 0.9947], ["Si", 0.7669, 0.4732, 0.9963], ["N", 0.489, 0.5001, 0.8885], ["O", 0.5125, 0.0944, 0.6369], ["O", 0.234, 0.0098, 0.6395], ["O", 0.2404, 0.6953, 0.9005], ["Ti", 0.9065, 0.7763, 0.7471], ["Nb", 0.9652, 0.3625, 0.915], ["Nb", 0.0843, 0.6348, 0.9213], ["Nb", 0.5423, 0.5764, 0.5404], ["O", 0.9638, 0.4133, 0.852], ["N", 0.6976, 0.9559, 0.5342], ["N", 0.8514, 0.8719, 0.4533], ["Nb", 0.7011, 0.4913, 0.7473], ["O", 0.5084, 0.8214, 0.6932], ["O", 0.6847, 0.6728, 0.5411], ["O", 0.9195, 0.2214, 0.7215], ["O", 0.1237, 0.6295, 0.4478], ["Ti", 0.1482, 0.3297, 0.6611], ["Nb", 0.9022, 0.1664, 0.6634], ["N", 0.9841, 0.8228, 0.6126], ["N", 0.9905, 0.7787, 0.9512], ["O", 0.872, 0.0128, 0.9649], ["N", 0.1091, 0.5133, 0.8031], ["N", 0.0431, 0.4581, 0.7069], ["N", 0.5677, 0.7208, 0.8655], ["O", 0.8326, 0.1732, 0.8156], ["Ti", 0.1235, 0.1215, 0.8253], ["O", 0.5038, 0.2982, 0.9511], ["N", 0.7706, 0.5329, 0.8497], ["N", 0.606, 0.3309, 0.8287], ["O", 0.6975, 0.5153, 0.9527], ["Nb", 0.8565, 0.8739, 0.9257], ["O", 0.046, 0.0582, 0.5702], ["N", 0.2644, 0.6308, 0.7294], ["O", 0.1352, 0.4603, 0.9004], ["O", 0.3206, 0.3653, 0.8565], ["O", 0.9085, 0.9326, 0.8711], ["O", 0.0231, 0.2731, 0.5189], ["O", 0.7861, 0.287, 0.4774], ["N", 0.2272, 0.8248, 0.8101], ["O", 0.3022, 0.7793, 0.4735], ["O", 0.4294, 0.1955, 0.7151], ["O", 0.8213, 0.3594, 0.5653], ["Nb", 0.8571, 0.8831, 0.6447], ["N", 0.8599, 0.4151, 0.779], ["N", 0.2125, 0.4932, 0.6455], ["O", 0.1783, 0.2562, 0.7138], ["O", 0.367, 0.3729, 0.776], ["Ti", 0.1509, 0.3883, 0.8448], ["O", 0.6396, 0.1262, 0.9815], ["O", 0.2779, 0.1272, 0.5525], ["N", 0.4667, 0.9721, 0.5684], ["O", 0.7801, 0.8123, 0.6979], ["O", 0.2174, 0.1997, 0.4716], ["Ti", 0.8907, 0.365, 0.5119], ["O", 0.3113, 0.4552, 0.9622], ["O", 0.8217, 0.64, 0.7666], ["O", 0.6596, 0.0547, 0.7056], ["Nb", 0.124, 0.134, 0.5187], ["O", 0.9454, 0.4939, 0.4795], ["N", 0.28, 0.1102, 0.7945], ["O", 0.1845, 0.0169, 0.9629], ["O", 0.5294, 0.3393, 0.6425], ["O", 0.1542, 0.005, 0.8727], ["Nb", 0.3422, 0.1064, 0.6084], ["O", 0.6879, 0.849, 0.6189], ["O", 0.6162, 0.4723, 0.5812], ["O", 0.388, 0.4866, 0.569], ["Ti", 1.0, 0.3401, 0.7501], ["Nb", 0.3632, 0.8577, 0.5254], ["Nb", 0.6819, 0.5898, 0.8959], ["O", 0.0247, 0.7541, 0.6992], ["Nb", 0.1283, 0.5926, 0.6877], ["O", 0.6892, 0.9688, 0.8417], ["N", 0.0494, 0.9997, 0.4898], ["N", 0.2112, 0.8578, 0.5523], ["Nb", 0.6338, 0.8872, 0.726], ["O", 0.5027, 0.968, 0.7656], ["N", 0.2992, 0.2694, 0.6278], ["Ti", 0.5762, 0.064, 0.5124], ["O", 0.2946, 0.2153, 0.9224], ["N", 0.017, 0.254, 0.6352], ["N", 0.4534, 0.9749, 0.4828], ["O", 0.0088, 0.6968, 0.8656], ["O", 0.5266, 0.5144, 0.4846], ["O", 0.7024, 0.5501, 0.6966], ["O", 0.4434, 0.7173, 0.5464], ["N", 0.0247, 0.9969, 0.804], ["Nb", 0.9336, 0.5748, 0.8141], ["Nb", 0.5718, 0.8565, 0.8264], ["O", 0.6194, 0.7778, 0.7737], ["O", 0.8112, 0.2965, 0.8957], ["Ti", 0.3051, 0.2383, 0.7514], ["Nb", 0.1471, 0.8986, 0.679], ["Nb", 0.471, 0.4368, 0.8215], ["O", 0.6916, 0.9046, 0.9496], ["O", 0.7751, 0.7261, 0.9083], ["Nb", 0.4157, 0.6592, 0.8897], ["O", 0.6207, 0.1793, 0.5644], ["Nb", 0.7682, 0.8077, 0.5103], ["Nb", 0.618, 0.9922, 0.5968], ["O", 0.5558, 0.5343, 0.7786], ["O", 0.4179, 0.9141, 0.8391], ["Ti", 0.3788, 0.3632, 0.9208], ["N", 0.1348, 0.6191, 0.983], ["O", 0.3496, 0.6106, 0.8263], ["N", 0.7451, 0.255, 0.6498], ["N", 0.2438, 0.9165, 0.7252], ["Nb", 0.3339, 0.9531, 0.7812], ["O", 0.87, 0.3636, 0.9829], ["O", 0.937, 0.528, 0.9293], ["O", 0.4732, 0.7025, 0.947], ["Nb", 0.5884, 0.2151, 0.6894], ["Nb", 0.6812, 0.3143, 0.5975], ["Ti", 0.8461, 0.0093, 0.8175], ["N", 0.0237, 0.7293, 0.7881], ["Nb", 0.3809, 0.4389, 0.6244], ["Nb", 0.0798, 0.8597, 0.8402], ["O", 0.4381, 0.5834, 0.6586], ["Nb", 0.2143, 0.6505, 0.7885], ["O", 0.6822, 0.7199, 0.4637], ["O", 0.1084, 0.2762, 0.7941], ["O", 0.6459, 0.3234, 0.73], ["Ti", 0.1574, 0.1311, 0.9219], ["O", 0.0867, 0.2319, 0.8726], ["N", 0.6173, 0.1233, 0.4555], ["O", 0.8138, 0.0407, 0.6224], ["Nb", 0.7794, 0.3339, 0.8362], ["O", 0.8188, 0.9157, 0.7682], ["O", 0.3729, 0.3714, 0.4467], ["O", 0.2412, 0.7567, 0.6558], ["O", 0.3674, 0.8759, 0.9873], ["O", 0.9265, 0.7796, 0.5295], ["N", 0.042, 0.237, 0.953], ["Nb", 0.0442, 0.89, 0.558], ["O", 0.9801, 0.992, 0.6792], ["Ti", 0.3778, 0.7095, 0.6868]]}, "structure_after_r2scan": {"lattice_angstrom": [[10.88, 0.0, 0.0], [0.0, 10.88, 0.0], [0.0, 0.0, 31.381]], "sites_fractional": [["Si", 0.9735, 0.9651, 0.4429], ["Si", 0.2663, 0.2741, 0.4301], ["Si", 0.0158, 0.5356, 0.4348], ["Si", 0.2312, 0.7276, 0.4319], ["Si", 0.5089, 0.0255, 0.4327], ["Si", 0.7257, 0.2242, 0.4348], ["Si", 0.4765, 0.4719, 0.4357], ["Si", 0.7551, 0.7793, 0.4233], ["Si", 0.1176, 0.3832, 0.392], ["Si", 0.3701, 0.1296, 0.3886], ["Si", 0.1187, 0.8748, 0.3934], ["Si", 0.3761, 0.6201, 0.3916], ["Si", 0.6246, 0.3722, 0.3923], ["Si", 0.878, 0.1182, 0.3957], ["Si", 0.6128, 0.888, 0.3857], ["Si", 0.8731, 0.6305, 0.3887], ["Si", 0.9976, 0.2483, 0.3493], ["Si", 0.2456, 0.9976, 0.3479], ["Si", 0.0015, 0.7521, 0.3461], ["Si", 0.2489, 0.4992, 0.3469], ["Si", 0.5008, 0.2509, 0.3463], ["Si", 0.7531, 0.005, 0.3465], ["Si", 0.4963, 0.7477, 0.3466], ["Si", 0.749, 0.4984, 0.3477], ["Si", 0.125, 0.125, 0.3034], ["Si", 0.375, 0.375, 0.3034], ["Si", 0.125, 0.625, 0.3034], ["Si", 0.375, 0.875, 0.3034], ["Si", 0.625, 0.125, 0.3034], ["Si", 0.875, 0.375, 0.3034], ["Si", 0.625, 0.625, 0.3034], ["Si", 0.875, 0.875, 0.3034], ["Si", 0.0, 0.0, 0.26], ["Si", 0.25, 0.25, 0.26], ["Si", 0.0, 0.5, 0.26], ["Si", 0.25, 0.75, 0.26], ["Si", 0.5, 0.0, 0.26], ["Si", 0.75, 0.25, 0.26], ["Si", 0.5, 0.5, 0.26], ["Si", 0.75, 0.75, 0.26], ["Si", 0.125, 0.375, 0.2167], ["Si", 0.375, 0.125, 0.2167], ["Si", 0.125, 0.875, 0.2167], ["Si", 0.375, 0.625, 0.2167], ["Si", 0.625, 0.375, 0.2167], ["Si", 0.875, 0.125, 0.2167], ["Si", 0.625, 0.875, 0.2167], ["Si", 0.875, 0.625, 0.2167], ["Si", 0.0, 0.25, 0.1733], ["Si", 0.25, 0.0, 0.1733], ["Si", 0.0, 0.75, 0.1733], ["Si", 0.25, 0.5, 0.1733], ["Si", 0.5, 0.25, 0.1733], ["Si", 0.75, 0.0, 0.1733], ["Si", 0.5, 0.75, 0.1733], ["Si", 0.75, 0.5, 0.1733], ["Si", 0.125, 0.125, 0.13], ["Si", 0.375, 0.375, 0.13], ["Si", 0.125, 0.625, 0.13], ["Si", 0.375, 0.875, 0.13], ["Si", 0.625, 0.125, 0.13], ["Si", 0.875, 0.375, 0.13], ["Si", 0.625, 0.625, 0.13], ["Si", 0.875, 0.875, 0.13], ["Si", 0.9994, 0.0007, 0.0869], ["Si", 0.254, 0.248, 0.0851], ["Si", 0.9987, 0.5014, 0.0865], ["Si", 0.2533, 0.7466, 0.0888], ["Si", 0.5012, 0.9982, 0.0854], ["Si", 0.7547, 0.2466, 0.087], ["Si", 0.5048, 0.4964, 0.0857], ["Si", 0.7479, 0.7499, 0.0842], ["Si", 0.1255, 0.3755, 0.044], ["Si", 0.3831, 0.128, 0.0395], ["Si", 0.1295, 0.8735, 0.0472], ["Si", 0.3793, 0.6258, 0.0447], ["Si", 0.6334, 0.3706, 0.0423], ["Si", 0.8728, 0.1182, 0.0421], ["Si", 0.6255, 0.8764, 0.0397], ["Si", 0.8757, 0.6243, 0.0401], ["Si", 0.9824, 0.2668, 0.0024], ["Si", 0.2682, 0.9768, 0.0036], ["Si", 0.0326, 0.7312, 0.0029], ["Si", 0.2403, 0.5168, 0.0033], ["Si", 0.542, 0.2247, 0.9966], ["Si", 0.7413, 0.0122, 0.9913], ["Si", 0.4706, 0.7704, 0.9982], ["Si", 0.7709, 0.4758, 0.9969], ["N", 0.4931, 0.5028, 0.8893], ["O", 0.5224, 0.0947, 0.636], ["O", 0.2423, 0.0147, 0.6381], ["O", 0.2483, 0.6966, 0.8999], ["Ti", 0.9132, 0.7764, 0.747], ["Nb", 0.9689, 0.3686, 0.9154], ["Nb", 0.0906, 0.637, 0.9219], ["Nb", 0.5417, 0.5798, 0.5392], ["O", 0.9698, 0.4165, 0.8515], ["N", 0.6947, 0.9578, 0.5342], ["N", 0.8475, 0.8736, 0.4542], ["Nb", 0.7069, 0.4903, 0.7479], ["O", 0.5159, 0.8199, 0.6932], ["O", 0.6905, 0.6605, 0.5408], ["O", 0.9277, 0.2231, 0.7197], ["O", 0.1255, 0.6308, 0.4489], ["Ti", 0.1693, 0.3283, 0.6567], ["Nb", 0.9101, 0.1716, 0.6613], ["N", 0.9856, 0.8235, 0.6116], ["N", 0.9966, 0.7847, 0.9519], ["O", 0.869, 0.0348, 0.9567], ["N", 0.1181, 0.5207, 0.8053], ["N", 0.0465, 0.4743, 0.7098], ["N", 0.5706, 0.7278, 0.868], ["O", 0.8393, 0.1749, 0.8155], ["Ti", 0.1273, 0.126, 0.8244], ["O", 0.5076, 0.2987, 0.9525], ["N", 0.7821, 0.5427, 0.849], ["N", 0.6181, 0.3471, 0.8272], ["O", 0.7033, 0.5213, 0.953], ["Nb", 0.8674, 0.8838, 0.9269], ["O", 0.0482, 0.0569, 0.5714], ["N", 0.2733, 0.6341, 0.7292], ["O", 0.138, 0.4644, 0.9007], ["O", 0.3264, 0.3702, 0.8565], ["O", 0.9147, 0.934, 0.8692], ["O", 0.0111, 0.2724, 0.5231], ["O", 0.784, 0.2926, 0.4773], ["N", 0.236, 0.8279, 0.8093], ["O", 0.3041, 0.7822, 0.473], ["O", 0.4346, 0.197, 0.7155], ["O", 0.8038, 0.3885, 0.564], ["Nb", 0.8611, 0.8844, 0.6439], ["N", 0.8694, 0.416, 0.7789], ["N", 0.2242, 0.4937, 0.6457], ["O", 0.1865, 0.2699, 0.7129], ["O", 0.3725, 0.3778, 0.7768], ["Ti", 0.1586, 0.3922, 0.8448], ["O", 0.639, 0.1202, 0.9806], ["O", 0.2745, 0.1346, 0.552], ["N", 0.466, 0.9845, 0.5679], ["O", 0.7855, 0.8152, 0.6974], ["O", 0.2055, 0.2054, 0.4709], ["Ti", 0.8852, 0.3725, 0.5123], ["O", 0.3147, 0.459, 0.9618], ["O", 0.8292, 0.6389, 0.7661], ["O", 0.6646, 0.0553, 0.7055], ["Nb", 0.1193, 0.1382, 0.5186], ["O", 0.9489, 0.4946, 0.4795], ["N", 0.2851, 0.1178, 0.7939], ["O", 0.1885, 0.0217, 0.9626], ["O", 0.5359, 0.3379, 0.6449], ["O", 0.1615, 0.009, 0.8709], ["Nb", 0.3507, 0.1047, 0.6051], ["O", 0.6911, 0.8487, 0.6181], ["O", 0.5825, 0.4742, 0.5865], ["O", 0.3703, 0.4953, 0.5648], ["Ti", 0.0071, 0.3422, 0.7484], ["Nb", 0.3666, 0.8626, 0.5232], ["Nb", 0.6949, 0.5987, 0.8968], ["O", 0.0338, 0.7593, 0.6985], ["Nb", 0.1362, 0.5976, 0.687], ["O", 0.695, 0.9711, 0.8413], ["N", 0.045, 0.0008, 0.4909], ["N", 0.2164, 0.8662, 0.5518], ["Nb", 0.6391, 0.8895, 0.7261], ["O", 0.5031, 0.9721, 0.7625], ["N", 0.3129, 0.2751, 0.6248], ["Ti", 0.5738, 0.0727, 0.5125], ["O", 0.2989, 0.2191, 0.9218], ["N", 0.0247, 0.2602, 0.6341], ["N", 0.4526, 0.982, 0.4825], ["O", 0.0178, 0.7057, 0.8664], ["O", 0.5264, 0.5143, 0.4839], ["O", 0.7128, 0.5463, 0.697], ["O", 0.4517, 0.7244, 0.5456], ["N", 0.0309, 0.0005, 0.8029], ["Nb", 0.9391, 0.5785, 0.8146], ["Nb", 0.5749, 0.859, 0.8278], ["O", 0.6234, 0.7837, 0.7747], ["O", 0.8172, 0.3018, 0.8949], ["Ti", 0.3098, 0.2455, 0.7512], ["Nb", 0.1529, 0.9052, 0.6773], ["Nb", 0.4768, 0.4471, 0.8211], ["O", 0.7149, 0.8879, 0.9594], ["O", 0.7828, 0.7359, 0.9057], ["Nb", 0.4228, 0.6618, 0.8946], ["O", 0.6239, 0.1863, 0.5642], ["Nb", 0.767, 0.8078, 0.5101], ["Nb", 0.6269, 0.9929, 0.5958], ["O", 0.5587, 0.5407, 0.7761], ["O", 0.4237, 0.9249, 0.8379], ["Ti", 0.387, 0.3661, 0.9215], ["N", 0.1372, 0.6226, 0.9829], ["O", 0.3626, 0.6154, 0.8246], ["N", 0.7514, 0.2563, 0.6483], ["N", 0.243, 0.9286, 0.7247], ["Nb", 0.3381, 0.9599, 0.7801], ["O", 0.8749, 0.3671, 0.9822], ["O", 0.9389, 0.5342, 0.9291], ["O", 0.4819, 0.7016, 0.9507], ["Nb", 0.5916, 0.2164, 0.6893], ["Nb", 0.6785, 0.3215, 0.5985], ["Ti", 0.8509, 0.0099, 0.8173], ["N", 0.0274, 0.7362, 0.7886], ["Nb", 0.3923, 0.4462, 0.6191], ["Nb", 0.0864, 0.8644, 0.8399], ["O", 0.4478, 0.588, 0.6553], ["Nb", 0.2263, 0.6546, 0.7887], ["O", 0.6758, 0.7259, 0.4644], ["O", 0.1138, 0.2818, 0.7929], ["O", 0.6545, 0.3219, 0.7299], ["Ti", 0.1615, 0.1368, 0.922], ["O", 0.0932, 0.2354, 0.8717], ["N", 0.6185, 0.1247, 0.4555], ["O", 0.8135, 0.0418, 0.6213], ["Nb", 0.7913, 0.3361, 0.8351], ["O", 0.8246, 0.9148, 0.7679], ["O", 0.3714, 0.3698, 0.448], ["O", 0.2495, 0.761, 0.656], ["O", 0.3691, 0.8768, 0.9867], ["O", 0.9251, 0.7825, 0.5296], ["N", 0.0474, 0.244, 0.9526], ["Nb", 0.047, 0.8931, 0.556], ["O", 0.986, 0.997, 0.6765], ["Ti", 0.3863, 0.7082, 0.6854]]}, "definitions": "The barrier for holes is the channel's valence edge less the insulator's, and that for electrons is the insulator's conduction edge less the channel's. By our own rule, the glass's valence edge passes over one filled level for every 20 anions, which in oxides usually puts it 0.2 to 0.7 eV under the highest, and with nitrogen can put it further. Its conduction edge passes over up to as many empty levels that are spread over fewer than ten atoms.", "notes_on_the_results": {"why_null": "Most of this design's stacks have no gap, so charge can cross their interfaces and pin the line-up. The mean barriers are left null, as are those of each stack with no gap."}, "run_times": ["r²SCAN and HSE06 on the channel's crystal in our DFT code (8 atoms): 26 s on 16 vCPUs (Intel Xeon).", "melt, quench and vibrations of the glass with PET-MAD, 6 runs (104 atoms): 1,913 to 2,524 s each on 4 vCPUs (AMD EPYC).", "r²SCAN relaxation of the glass in our DFT code, 6 runs (104 atoms): 261 to 782 s each on 16 vCPUs (AMD EPYC, Intel Xeon).", "levels of the glass in our DFT code, once with HSE06 and twice with dielectric-dependent PBE0, 6 runs (104 atoms): 285 to 558 s each on 16 vCPUs (AMD EPYC, Intel Xeon).", "melt and quench of the insulator on the channel with PET-MAD, 10 runs (224 atoms): 581 to 1,327 s each on 16 vCPUs (AMD EPYC, Intel Xeon).", "r²SCAN relaxation of the stack in our DFT code, 10 runs (224 atoms): 144 to 467 s each on 16 vCPUs (AMD EPYC, Intel Xeon)."]}